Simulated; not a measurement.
{"formula": "BaSb2Xe5F22", "space_group": "Fmmm", "property": "infrared spectrum", "method": {"name": "r²SCAN, from the harmonic vibrations at Γ and the Born charges", "program": "dft", "known_error": "In our tests of r²SCAN on 200 measured infrared and Raman lines of 41 crystals, half of the frequencies were within 1.6% and nine in ten within 7%, soft ones worst, but no intensity was compared with a measurement."}, "notes": ["By symmetry, the optical modes are 10Ag + 8B1g + 7B2g + 8B3g, seen in Raman spectra alone; 15B1u + 15B2u + 15B3u, seen in infrared spectra alone; and 9Au, seen in neither.", "Only a few kinds of bond are examined in naming a mode's motion, so it may also stretch others.", "The lines are at their harmonic, transverse frequencies. Stability away from Γ wasn't calculated. Intensities are areas, averaged over directions and for a mole of the formula as it's written. A relative one has the largest as 100, and is null where symmetry forbids the line. Brackets give the direction of the field that is absorbed. Only the main shares of the kinetic energy are given.", "The values leave out spin–orbit coupling.", "The remaining notes are on the crystal's structure and ground state.", "The gap of a halide in r²SCAN is typically 25 to 35% too narrow, by our tests."], "caution": "Some of these results are doubtful; see the notes after them.", "structure": {"cell": {"a": 12.271, "b": 13.779, "c": 13.706}, "sites": [["Ba", "4a", 0, 0, 0], ["Sb", "8d", 0.25, 0, 0.25], ["Xe", "4b", 0, 0, 0.5], ["Xe", "8c", 0, 0.25, 0.25], ["Xe", "8e", 0.25, 0.25, 0], ["F", "8h", 0, 0.3544, 0], ["F", "16m", 0, 0.1787, 0.1215], ["F", "16n", 0.1227, 0, 0.1704], ["F", "16o", 0.1838, 0.1162, 0], ["F", "32p", 0.1857, 0.0971, 0.3284]], "relaxed_in": "r²SCAN", "starting_structure": "a measured one from the Crystallography Open Database"}, "values": {"infrared_active_lines": 45, "strongest_line_cm-1": 526, "its_intensity_km_per_mol": 758, "total_intensity_km_per_mol": 5770, "highest_polar_longitudinal_frequency_cm-1": 674, "lines": [{"frequency_cm-1": 17, "symmetry": "B3g", "relative_intensity": null, "raman_active": true, "kinetic_energy": "F 100%", "motion": "turns SbF₆ groups"}, {"frequency_cm-1": 17, "symmetry": "B2u (∥ b)", "relative_intensity": 0, "raman_active": false, "kinetic_energy": "Xe 71%, F 25%", "motion": "shifts XeF₂ groups"}, {"frequency_cm-1": 18, "symmetry": "B1u (∥ c)", "relative_intensity": 0, "raman_active": false, "kinetic_energy": "Xe 66%, F 26%", "motion": "shifts XeF₂ groups"}, {"frequency_cm-1": 24, "symmetry": "B1g", "relative_intensity": null, "raman_active": true, "kinetic_energy": "F 100%", "motion": "turns SbF₆ groups"}, {"frequency_cm-1": 31, "symmetry": "B3u (∥ a)", "relative_intensity": 0, "raman_active": false, "kinetic_energy": "F 41%, Sb 33%, Xe 26%", "motion": "shifts SbF₆ groups"}, {"frequency_cm-1": 31, "symmetry": "Au", "relative_intensity": null, "raman_active": false, "kinetic_energy": "F 36%, Xe 34%, Sb 30%", "motion": "shifts SbF₆ groups"}, {"frequency_cm-1": 34, "symmetry": "B1u (∥ c)", "relative_intensity": 1, "raman_active": false, "kinetic_energy": "Xe 51%, F 27%", "motion": "shifts XeF₂ groups"}, {"frequency_cm-1": 34, "symmetry": "B2u (∥ b)", "relative_intensity": 3, "raman_active": false, "kinetic_energy": "Xe 53%, Ba 32%", "motion": "shifts XeF₂ groups"}, {"frequency_cm-1": 38, "symmetry": "B1u (∥ c)", "relative_intensity": 0, "raman_active": false, "kinetic_energy": "Xe 43%, F 33%, Sb 24%"}, {"frequency_cm-1": 38, "symmetry": "B3u (∥ a)", "relative_intensity": 0, "raman_active": false, "kinetic_energy": "Xe 74%, F 19%", "motion": "shifts XeF₂ groups"}, {"frequency_cm-1": 40, "symmetry": "B3g", "relative_intensity": null, "raman_active": true, "kinetic_energy": "F 100%", "motion": "turns XeF₂ groups"}, {"frequency_cm-1": 46, "symmetry": "Au", "relative_intensity": null, "raman_active": false, "kinetic_energy": "Xe 74%, F 22%", "motion": "shifts XeF₂ groups"}, {"frequency_cm-1": 49, "symmetry": "B1g", "relative_intensity": null, "raman_active": true, "kinetic_energy": "F 100%", "motion": "turns XeF₂ groups"}, {"frequency_cm-1": 51, "symmetry": "B3u (∥ a)", "relative_intensity": 2, "raman_active": false, "kinetic_energy": "Xe 58%, F 20%, Ba 16%", "motion": "shifts XeF₂ groups"}, {"frequency_cm-1": 53, "symmetry": "B2u (∥ b)", "relative_intensity": 2, "raman_active": false, "kinetic_energy": "Xe 59%, F 24%", "motion": "shifts XeF₂ groups"}, {"frequency_cm-1": 57, "symmetry": "B2g", "relative_intensity": null, "raman_active": true, "kinetic_energy": "F 100%", "motion": "turns XeF₂ groups"}, {"frequency_cm-1": 59, "symmetry": "B2u (∥ b)", "relative_intensity": 0, "raman_active": false, "kinetic_energy": "Xe 72%, F 20%", "motion": "shifts XeF₂ groups"}, {"frequency_cm-1": 67, "symmetry": "B1u (∥ c)", "relative_intensity": 0, "raman_active": false, "kinetic_energy": "Xe 63%, F 25%", "motion": "shifts XeF₂ groups"}, {"frequency_cm-1": 68, "symmetry": "B3u (∥ a)", "relative_intensity": 0, "raman_active": false, "kinetic_energy": "Xe 75%, F 20%", "motion": "shifts XeF₂ groups"}, {"frequency_cm-1": 68, "symmetry": "B3g", "relative_intensity": null, "raman_active": true, "kinetic_energy": "F 100%", "motion": "turns SbF₆ groups"}, {"frequency_cm-1": 69, "symmetry": "B1u (∥ c)", "relative_intensity": 2, "raman_active": false, "kinetic_energy": "Xe 47%, Ba 39%"}, {"frequency_cm-1": 74, "symmetry": "B2u (∥ b)", "relative_intensity": 5, "raman_active": false, "kinetic_energy": "Xe 55%, F 26%, Sb 16%", "motion": "shifts XeF₂ groups"}, {"frequency_cm-1": 77, "symmetry": "B3u (∥ a)", "relative_intensity": 0, "raman_active": false, "kinetic_energy": "F 33%, Sb 32%, Xe 31%", "motion": "shifts SbF₆ groups"}, {"frequency_cm-1": 77, "symmetry": "Au", "relative_intensity": null, "raman_active": false, "kinetic_energy": "Xe 55%, F 27%, Sb 18%", "motion": "shifts XeF₂ groups"}, {"frequency_cm-1": 79, "symmetry": "B1g", "relative_intensity": null, "raman_active": true, "kinetic_energy": "F 100%", "motion": "turns SbF₆ groups"}, {"frequency_cm-1": 82, "symmetry": "B1g", "relative_intensity": null, "raman_active": true, "kinetic_energy": "F 100%", "motion": "turns XeF₂ groups"}, {"frequency_cm-1": 86, "symmetry": "B2u (∥ b)", "relative_intensity": 8, "raman_active": false, "kinetic_energy": "Ba 42%, Xe 42%"}, {"frequency_cm-1": 86, "symmetry": "Ag", "relative_intensity": null, "raman_active": true, "kinetic_energy": "F 100%", "motion": "turns SbF₆ groups"}, {"frequency_cm-1": 88, "symmetry": "B2g", "relative_intensity": null, "raman_active": true, "kinetic_energy": "F 100%", "motion": "turns SbF₆ groups"}, {"frequency_cm-1": 102, "symmetry": "B1u (∥ c)", "relative_intensity": 14, "raman_active": false, "kinetic_energy": "Ba 42%, F 28%, Sb 21%"}, {"frequency_cm-1": 106, "symmetry": "B3u (∥ a)", "relative_intensity": 11, "raman_active": false, "kinetic_energy": "Ba 63%, F 16%"}, {"frequency_cm-1": 112, "symmetry": "Ag", "relative_intensity": null, "raman_active": true, "kinetic_energy": "F 100%", "motion": "turns XeF₂ groups"}, {"frequency_cm-1": 121, "symmetry": "B3g", "relative_intensity": null, "raman_active": true, "kinetic_energy": "F 100%", "motion": "turns XeF₂ groups"}, {"frequency_cm-1": 127, "symmetry": "B3g", "relative_intensity": null, "raman_active": true, "kinetic_energy": "F 100%", "motion": "turns XeF₂ groups"}, {"frequency_cm-1": 128, "symmetry": "Ag", "relative_intensity": null, "raman_active": true, "kinetic_energy": "F 100%", "motion": "turns XeF₂ groups"}, {"frequency_cm-1": 132, "symmetry": "B2g", "relative_intensity": null, "raman_active": true, "kinetic_energy": "F 100%", "motion": "turns XeF₂ groups"}, {"frequency_cm-1": 135, "symmetry": "B1g", "relative_intensity": null, "raman_active": true, "kinetic_energy": "F 100%", "motion": "turns XeF₂ groups"}, {"frequency_cm-1": 169, "symmetry": "Au", "relative_intensity": null, "raman_active": false, "kinetic_energy": "F 95%", "motion": "bends SbF₆ groups"}, {"frequency_cm-1": 172, "symmetry": "B2u (∥ b)", "relative_intensity": 4, "raman_active": false, "kinetic_energy": "F 98%", "motion": "bends SbF₆ groups"}, {"frequency_cm-1": 173, "symmetry": "B3u (∥ a)", "relative_intensity": 0, "raman_active": false, "kinetic_energy": "F 99%", "motion": "bends SbF₆ groups"}, {"frequency_cm-1": 176, "symmetry": "B1u (∥ c)", "relative_intensity": 2, "raman_active": false, "kinetic_energy": "F 96%", "motion": "bends SbF₆ groups"}, {"frequency_cm-1": 181, "symmetry": "Au", "relative_intensity": null, "raman_active": false, "kinetic_energy": "F 95%", "motion": "bends SbF₆ groups"}, {"frequency_cm-1": 183, "symmetry": "B2u (∥ b)", "relative_intensity": 0, "raman_active": false, "kinetic_energy": "F 97%", "motion": "bends SbF₆ groups"}, {"frequency_cm-1": 201, "symmetry": "B3u (∥ a)", "relative_intensity": 22, "raman_active": false, "kinetic_energy": "F 77%, Xe 22%", "motion": "bends XeF₂ groups"}, {"frequency_cm-1": 203, "symmetry": "Au", "relative_intensity": null, "raman_active": false, "kinetic_energy": "F 82%, Xe 18%", "motion": "bends XeF₂ groups"}, {"frequency_cm-1": 205, "symmetry": "B1u (∥ c)", "relative_intensity": 9, "raman_active": false, "kinetic_energy": "F 78%, Xe 22%", "motion": "bends XeF₂ groups"}, {"frequency_cm-1": 215, "symmetry": "B3u (∥ a)", "relative_intensity": 7, "raman_active": false, "kinetic_energy": "F 82%, Xe 18%", "motion": "bends XeF₂ groups"}, {"frequency_cm-1": 219, "symmetry": "B1u (∥ c)", "relative_intensity": 21, "raman_active": false, "kinetic_energy": "F 82%", "motion": "bends XeF₂ groups"}, {"frequency_cm-1": 222, "symmetry": "B2u (∥ b)", "relative_intensity": 14, "raman_active": false, "kinetic_energy": "F 85%", "motion": "bends XeF₂ groups"}, {"frequency_cm-1": 224, "symmetry": "B1u (∥ c)", "relative_intensity": 0, "raman_active": false, "kinetic_energy": "F 84%", "motion": "bends XeF₂ groups"}, {"frequency_cm-1": 227, "symmetry": "B2u (∥ b)", "relative_intensity": 4, "raman_active": false, "kinetic_energy": "F 85%", "motion": "bends XeF₂ groups"}, {"frequency_cm-1": 230, "symmetry": "B3u (∥ a)", "relative_intensity": 1, "raman_active": false, "kinetic_energy": "F 85%", "motion": "bends XeF₂ groups"}, {"frequency_cm-1": 234, "symmetry": "Au", "relative_intensity": null, "raman_active": false, "kinetic_energy": "F 88%", "motion": "bends XeF₂ groups"}, {"frequency_cm-1": 268, "symmetry": "B2g", "relative_intensity": null, "raman_active": true, "kinetic_energy": "F 100%", "motion": "bends SbF₆ groups"}, {"frequency_cm-1": 270, "symmetry": "B3u (∥ a)", "relative_intensity": 4, "raman_active": false, "kinetic_energy": "F 76%, Sb 23%", "motion": "bends SbF₆ groups"}, {"frequency_cm-1": 272, "symmetry": "Ag", "relative_intensity": null, "raman_active": true, "kinetic_energy": "F 100%", "motion": "bends SbF₆ groups"}, {"frequency_cm-1": 272, "symmetry": "B1g", "relative_intensity": null, "raman_active": true, "kinetic_energy": "F 100%", "motion": "bends SbF₆ groups"}, {"frequency_cm-1": 273, "symmetry": "B2g", "relative_intensity": null, "raman_active": true, "kinetic_energy": "F 100%", "motion": "bends SbF₆ groups"}, {"frequency_cm-1": 274, "symmetry": "B2u (∥ b)", "relative_intensity": 29, "raman_active": false, "kinetic_energy": "F 75%, Sb 24%", "motion": "bends SbF₆ groups"}, {"frequency_cm-1": 276, "symmetry": "B3g", "relative_intensity": null, "raman_active": true, "kinetic_energy": "F 100%", "motion": "bends SbF₆ groups"}, {"frequency_cm-1": 277, "symmetry": "B1u (∥ c)", "relative_intensity": 12, "raman_active": false, "kinetic_energy": "F 78%, Sb 20%", "motion": "bends SbF₆ groups"}, {"frequency_cm-1": 277, "symmetry": "Ag", "relative_intensity": null, "raman_active": true, "kinetic_energy": "F 100%", "motion": "bends SbF₆ groups"}, {"frequency_cm-1": 279, "symmetry": "Au", "relative_intensity": null, "raman_active": false, "kinetic_energy": "F 76%, Sb 22%", "motion": "bends SbF₆ groups"}, {"frequency_cm-1": 283, "symmetry": "B3u (∥ a)", "relative_intensity": 18, "raman_active": false, "kinetic_energy": "F 72%, Sb 28%", "motion": "bends SbF₆ groups"}, {"frequency_cm-1": 293, "symmetry": "B1u (∥ c)", "relative_intensity": 1, "raman_active": false, "kinetic_energy": "F 73%, Sb 25%", "motion": "bends SbF₆ groups"}, {"frequency_cm-1": 461, "symmetry": "B2u (∥ b)", "relative_intensity": 59, "raman_active": false, "kinetic_energy": "F 76%, Xe 24%", "motion": "stretches Xe–F antisymmetrically"}, {"frequency_cm-1": 481, "symmetry": "B1u (∥ c)", "relative_intensity": 89, "raman_active": false, "kinetic_energy": "F 76%, Xe 24%", "motion": "stretches Xe–F antisymmetrically"}, {"frequency_cm-1": 491, "symmetry": "B3u (∥ a)", "relative_intensity": 25, "raman_active": false, "kinetic_energy": "F 77%, Xe 22%", "motion": "stretches Xe–F antisymmetrically"}, {"frequency_cm-1": 493, "symmetry": "B3g", "relative_intensity": null, "raman_active": true, "kinetic_energy": "F 100%", "motion": "stretches Xe–F symmetrically"}, {"frequency_cm-1": 495, "symmetry": "Ag", "relative_intensity": null, "raman_active": true, "kinetic_energy": "F 100%", "motion": "stretches Xe–F symmetrically"}, {"frequency_cm-1": 500, "symmetry": "B2u (∥ b)", "relative_intensity": 34, "raman_active": false, "kinetic_energy": "F 77%, Xe 23%", "motion": "stretches Xe–F antisymmetrically"}, {"frequency_cm-1": 501, "symmetry": "Ag", "relative_intensity": null, "raman_active": true, "kinetic_energy": "F 100%", "motion": "stretches Xe–F symmetrically"}, {"frequency_cm-1": 502, "symmetry": "B1g", "relative_intensity": null, "raman_active": true, "kinetic_energy": "F 100%", "motion": "stretches Xe–F symmetrically"}, {"frequency_cm-1": 506, "symmetry": "Ag", "relative_intensity": null, "raman_active": true, "kinetic_energy": "F 100%", "motion": "stretches Xe–F symmetrically"}, {"frequency_cm-1": 526, "symmetry": "B2u (∥ b)", "relative_intensity": 100, "raman_active": false, "kinetic_energy": "F 77%, Xe 23%", "motion": "stretches Xe–F antisymmetrically"}, {"frequency_cm-1": 550, "symmetry": "B2g", "relative_intensity": null, "raman_active": true, "kinetic_energy": "F 100%", "motion": "stretches Sb–F antisymmetrically"}, {"frequency_cm-1": 571, "symmetry": "Ag", "relative_intensity": null, "raman_active": true, "kinetic_energy": "F 100%", "motion": "stretches Sb–F antisymmetrically"}, {"frequency_cm-1": 571, "symmetry": "B3g", "relative_intensity": null, "raman_active": true, "kinetic_energy": "F 100%", "motion": "stretches Sb–F antisymmetrically"}, {"frequency_cm-1": 573, "symmetry": "B1g", "relative_intensity": null, "raman_active": true, "kinetic_energy": "F 100%", "motion": "stretches Sb–F antisymmetrically"}, {"frequency_cm-1": 615, "symmetry": "B3u (∥ a)", "relative_intensity": 62, "raman_active": false, "kinetic_energy": "F 79%, Sb 21%", "motion": "stretches Sb–F antisymmetrically"}, {"frequency_cm-1": 627, "symmetry": "B1u (∥ c)", "relative_intensity": 57, "raman_active": false, "kinetic_energy": "F 78%, Sb 21%", "motion": "stretches Sb–F antisymmetrically"}, {"frequency_cm-1": 633, "symmetry": "B2g", "relative_intensity": null, "raman_active": true, "kinetic_energy": "F 100%", "motion": "stretches Sb–F symmetrically"}, {"frequency_cm-1": 633, "symmetry": "Ag", "relative_intensity": null, "raman_active": true, "kinetic_energy": "F 100%", "motion": "stretches Sb–F symmetrically"}, {"frequency_cm-1": 651, "symmetry": "B3u (∥ a)", "relative_intensity": 26, "raman_active": false, "kinetic_energy": "F 77%, Sb 22%", "motion": "stretches Sb–F antisymmetrically"}, {"frequency_cm-1": 651, "symmetry": "B1u (∥ c)", "relative_intensity": 37, "raman_active": false, "kinetic_energy": "F 77%, Sb 23%", "motion": "stretches Sb–F antisymmetrically"}, {"frequency_cm-1": 652, "symmetry": "B2u (∥ b)", "relative_intensity": 71, "raman_active": false, "kinetic_energy": "F 77%, Sb 22%", "motion": "stretches Sb–F antisymmetrically"}, {"frequency_cm-1": 652, "symmetry": "Au", "relative_intensity": null, "raman_active": false, "kinetic_energy": "F 77%, Sb 23%", "motion": "stretches Sb–F antisymmetrically"}]}, "ground_state": {"method": "r²SCAN", "program": "dft", "energy_above_hull_meV_per_atom": 0, "magnetic_order": "none"}, "notes_on_the_results": {"notes": ["The second strongest line, at 481 cm⁻¹, is 89% as strong as the strongest, so a small error could make them change places.", "The Born charges, as means over directions and each element's atoms, are 3.26 for Ba, 4.06 for Sb, 1.95 for Xe and −0.96 for F. A line's dipole needn't follow from the mean Born charges, since their principal values run from 0.99 to 3.78 for Xe and from −2.23 to −0.48 for F.", "The lowest vibration at Γ, at 17 cm⁻¹, is too near zero to tell whether the crystal would distort."]}, "run_times": {"this_property": ["r²SCAN DFPT Γ-point phonons, permittivity and Born charges with their ground state (30 atoms, 16 k-points, further k-points of its own for the field's response): 2.6 min on 16 vCPUs (Intel Xeon)."]}}